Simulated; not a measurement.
{"formula": "Ca8InSn2", "space_group": "C2/m", "property": "electric field gradients and quadrupole couplings", "method": {"name": "r²SCAN", "program": "dft", "known_error": "In our tests on 74 crystals, none a known magnet or with a U, 83 quadrupole couplings lay typically 10% from the measured ones, but small ones can be far off, and in four salts with nearly degenerate d orbitals Fe's Mössbauer splittings were mostly 1.6 to 3 times too large."}, "notes": ["The gradients are for atoms at rest. Vzz is the tensor's principal value of largest size. A coupling is the size of eQVzz/h, for the isotope's tabulated quadrupole moment Q (Stone, IAEA, INDC(NDS)-0833, 2021). A site's number counts its element's sites in the structure's order.", "Spin–orbit coupling is left out, which can move the gradients at and beside In and Sn. In our tests it moved some heavy elements' by next to nothing, and Bi's in Bi₂Se₃ by over half.", "The gradients are those of the magnetic state, whose order, uneven filling of the orbitals or slight distortion can give a site a gradient or an asymmetry that the structure's symmetry forbids. Where it makes a site's atoms differ, the largest is given. An NQR line leaves out the hyperfine field of that order, which would split it."], "caution": "Some of these results are doubtful; see the notes after them.", "values": {"sites": {"Ca1": {"Vzz_1e21_V_per_m2": -1.29, "asymmetry": 0.06, "isotope": "43Ca", "quadrupole_coupling_size_MHz": 1.27, "highest_NQR_line_MHz": 0.272}, "Ca2": {"Vzz_1e21_V_per_m2": -1.22, "asymmetry": 0.35, "isotope": "43Ca", "quadrupole_coupling_size_MHz": 1.2, "highest_NQR_line_MHz": 0.254}, "Ca3": {"Vzz_1e21_V_per_m2": 0.61, "asymmetry": 0.49, "isotope": "43Ca", "quadrupole_coupling_size_MHz": 0.602, "highest_NQR_line_MHz": 0.126}, "Ca4": {"Vzz_1e21_V_per_m2": 2.01, "asymmetry": 0.24, "isotope": "43Ca", "quadrupole_coupling_size_MHz": 1.98, "highest_NQR_line_MHz": 0.421}, "In": {"Vzz_1e21_V_per_m2": 5.99, "asymmetry": 0.42, "Vzz_axis": "at 64° to its shortest bond (to Ca)", "isotope": "115In", "quadrupole_coupling_size_MHz": 112, "highest_NQR_line_MHz": 18.4}, "Sn": {"Vzz_1e21_V_per_m2": -3.2, "asymmetry": 0.97}}}, "structure": {"cell": {"a": 19.229, "b": 5.352, "c": 7.479, "beta": 107.03}, "sites": [["Ca", "4i", 0.0955, 0, 0.4474], ["Ca", "4i", 0.1614, 0, 0.9511], ["Ca", "4i", 0.2978, 0, 0.7047], ["Ca", "4i", 0.4717, 0, 0.2163], ["In", "2a", 0, 0, 0], ["Sn", "4i", 0.3105, 0, 0.2906]], "relaxed_in": "r²SCAN", "starting_structure": "a calculated one from the Alexandria database"}, "ground_state": {"method": "r²SCAN", "program": "dft", "energy_above_hull_meV_per_atom": 63, "magnetic_order": "ferromagnetic"}, "notes_on_the_results": {"notes": ["By Löwdin's projections, In's p orbital along the axis of Vzz holds 1.01 electrons, and the two across it 1.06 each on average. These counts move charge from anions to cations, so they compare only between sites with like neighbours, and to about 0.03 electron. In our tests an imbalance of under 0.2 electron followed the gradient poorly.", "At Ca1, Ca2, Ca3, Ca4 and Sn, a coarser mesh of k-points may change the gradient by up to a quarter, or by 0.04 × 10²¹ V/m² where it is small.", "Where the asymmetry is near 1, Vzz's sign and axis say little.", "The remaining notes are on the crystal's structure and ground state.", "DFT often gives a metal weak moments that the real one lacks, so this one's may not be real."]}, "run_times": {"this_property": ["r²SCAN single point with electric field gradients, 2 runs (11 atoms, spin-polarised): 50 s (240 k-points) and 1.9 min (576 k-points) on 16 vCPUs (AMD EPYC).", "r²SCAN single point (11 atoms, 243 k-points, spin-polarised): 58 s on 16 vCPUs (AMD EPYC).", "Together these used 59 vCPU-minutes."]}}